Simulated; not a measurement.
{"formula": "PtSi2", "space_group": "Pnnm", "property": "shifts of the vibrations at Γ with pressure", "method": {"name": "harmonic modes at Γ, from force constants by perturbation theory in r²SCAN, in cells with 2% less and more volume, with the shape and atoms relaxed", "program": "The DFT code, with our own scripts for the modes and their slopes", "known_error": "In our only test on a metal, Sb, the slope was nearly twice the measured one, while in 14 insulators without moments, half of 62 measured slopes, all under 10 cm⁻¹ per GPa, were met within 0.4."}, "notes": ["A Grüneisen parameter is −d ln ν/d ln V, and a slope is that times the frequency over the bulk modulus, both at zero pressure and 0 K.", "In our tests, two codes' Grüneisen parameters differed by up to 0.15 for lines above 170 cm⁻¹, and mostly by up to 0.4 for those from 90 to 150, and none under 90 was compared. For a line near 90 cm⁻¹ that pressure softens fast, they were −5.9 and −4.4.", "In our tests on 20 non-magnetic metals in r²SCAN, 1.5 times the k-points along each axis changed the highest line's Grüneisen parameter by 3% or less in 18, and by 10 and 14% in the other two.", "The k-points can move a metal's low modes far: in our tests a denser mesh raised one by half in one metal, and made a large imaginary one real in another.", "The values leave out spin–orbit coupling."], "caution": "Some of these results are doubtful; see the notes after them.", "structure": {"cell": {"a": 5.621, "b": 6.05, "c": 2.821}, "sites": [["Pt", "2a", 0, 0, 0], ["Si", "4g", 0.1629, 0.3773, 0]], "relaxed_in": "r²SCAN", "starting_structure": "a calculated one from the Alexandria database"}, "values": {"highest_mode_slope_cm-1_per_GPa": 4.2, "highest_mode_gruneisen_parameter": 1.42, "least_gruneisen_parameter_of_modes_from_50_cm-1": -1.0, "modes": [{"frequency_cm-1": 93, "symmetry": "Au", "allowed_in": "neither Raman nor infrared", "gruneisen_parameter": -1.0, "slope_cm-1_per_GPa": -0.6, "kinetic_energy_and_motion": "Pt 87%"}, {"frequency_cm-1": 119, "symmetry": "B3u", "allowed_in": "infrared", "gruneisen_parameter": 1.0, "slope_cm-1_per_GPa": 0.8, "kinetic_energy_and_motion": "Pt 96%"}, {"frequency_cm-1": 121, "symmetry": "B2u", "allowed_in": "infrared", "gruneisen_parameter": 0.7, "slope_cm-1_per_GPa": 0.5, "kinetic_energy_and_motion": "Pt 90%"}, {"frequency_cm-1": 164, "symmetry": "Au", "allowed_in": "neither Raman nor infrared", "gruneisen_parameter": 0.9, "slope_cm-1_per_GPa": 1.0, "kinetic_energy_and_motion": "Si 87%"}, {"frequency_cm-1": 185, "symmetry": "B1u", "allowed_in": "infrared", "gruneisen_parameter": 0.67, "slope_cm-1_per_GPa": 0.8, "kinetic_energy_and_motion": "Si 78%, Pt 22%"}, {"frequency_cm-1": 190, "symmetry": "B2g", "allowed_in": "Raman", "gruneisen_parameter": -0.16, "slope_cm-1_per_GPa": -0.2, "kinetic_energy_and_motion": "Si 100%"}, {"frequency_cm-1": 193, "symmetry": "B3g", "allowed_in": "Raman", "gruneisen_parameter": 0.08, "slope_cm-1_per_GPa": 0.1, "kinetic_energy_and_motion": "Si 100%"}, {"frequency_cm-1": 217, "symmetry": "B2u", "allowed_in": "infrared", "gruneisen_parameter": 1.18, "slope_cm-1_per_GPa": 1.7, "kinetic_energy_and_motion": "Si 81%, Pt 19%"}, {"frequency_cm-1": 239, "symmetry": "B3u", "allowed_in": "infrared", "gruneisen_parameter": 1.05, "slope_cm-1_per_GPa": 1.6, "kinetic_energy_and_motion": "Si 84%, Pt 16%"}, {"frequency_cm-1": 321, "symmetry": "B2u", "allowed_in": "infrared", "gruneisen_parameter": 2.12, "slope_cm-1_per_GPa": 4.4, "kinetic_energy_and_motion": "Si 87%; stretches Pt–Si"}, {"frequency_cm-1": 325, "symmetry": "B3u", "allowed_in": "infrared", "gruneisen_parameter": 2.27, "slope_cm-1_per_GPa": 4.8, "kinetic_energy_and_motion": "Si 90%; stretches Pt–Si"}, {"frequency_cm-1": 337, "symmetry": "Ag", "allowed_in": "Raman", "gruneisen_parameter": 1.55, "slope_cm-1_per_GPa": 3.4, "kinetic_energy_and_motion": "Si 100%; stretches Pt–Si"}, {"frequency_cm-1": 411, "symmetry": "B1g", "allowed_in": "Raman", "gruneisen_parameter": 1.46, "slope_cm-1_per_GPa": 3.9, "kinetic_energy_and_motion": "Si 100%; stretches Pt–Si"}, {"frequency_cm-1": 440, "symmetry": "Ag", "allowed_in": "Raman", "gruneisen_parameter": 1.5, "slope_cm-1_per_GPa": 4.3, "kinetic_energy_and_motion": "Si 100%; stretches Si–Si"}, {"frequency_cm-1": 453, "symmetry": "B1g", "allowed_in": "Raman", "gruneisen_parameter": 1.42, "slope_cm-1_per_GPa": 4.2, "kinetic_energy_and_motion": "Si 100%; stretches Si–Si and Pt–Si"}], "bulk_modulus_GPa": 154, "percent_change_of_axes_for_1_percent_of_volume": {"a": 0.13, "b": 0.28, "c": 0.59}}, "ground_state": {"method": "r²SCAN", "program": "dft", "energy_above_hull_meV_per_atom": 42, "magnetic_order": "none"}, "notes_on_the_results": {"notes": ["If it's really a metal, free electrons largely hide the infrared lines.", "A separate calculation of its harmonic spectrum, by frozen waves, found no imaginary mode at its own wavevectors.", "The remaining notes are on the crystal's structure and ground state.", "Another structure of this formula, one built by analogy with a form of NiSi₂, in space group Fm-3m, lies 11 meV per atom below the crystal."]}, "run_times": {"this_property": ["r²SCAN relaxation in a fixed cell, 8 runs (6 atoms, 864 k-points): from 9 s (2 steps) to 20 s (4 steps) on 16 vCPUs (Intel Xeon), summing to 1.7 min.", "r²SCAN DFPT Γ-point phonons with their ground state, 3 runs (6 atoms, 864 k-points): 3.5 to 5.0 min each on 16 vCPUs (Intel Xeon), summing to 13 min.", "Together these used 4.0 vCPU-hours."]}}